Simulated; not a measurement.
{"formula": "Ti3CrC2As2", "space_group": "P3m1", "property": "surface energy and work function", "of": {"face": "(0 0 0 1)", "terminations": ["As, with Ti at 1.87 Å beneath it as cut", "Cr, with C at 1.07 Å beneath it as cut"]}, "method": {"name": "r²SCAN on a slab", "program": "dft", "known_error": "In our r²SCAN tests on four faces of Fe and Ni, work functions were 0.25 to 1.0 eV too low, and Fe's mean surface energy matched measurement; other magnets' are untested."}, "notes": ["The slab was started in the crystal's magnetic order, and no other was tried at the face.", "The surface stress is rough: in our test on one face of a metal, it went from 0.8 to 1.9 N/m with the mesh and the thickness.", "The moments are sizes, for each element's outermost atoms, however deep those lie. Each is within a sphere whose radius is about 0.4 of its atom's shortest bond, so a change in that bond at the face changes the value by that alone.", "The cut breaks 33.8 Cr–As (2.48 to 2.52 Å) bonds per nm², for the two new faces together.", "The slab's two sides differ, so its energy and stress are their means, and any pair of numbers is in the order of the terminations.", "The slab is bare and stoichiometric. A learned potential (PET-OMat) chose its cut and starting positions, from which r²SCAN relaxed it, with its middle held. A reconstruction may have been missed, and no other thickness was tried.", "The remaining notes are on the crystal's structure and ground state.", "r²SCAN puts the magnetic metals Cr, Fe and Co too low in energy beside many of their compounds, so one that has been made can seem unstable, most of all where that element is among its competing phases.", "A non-collinear magnetic order, of which none was calculated, may be lower.", "r²SCAN can give a metal moments that are too large, or that the real one lacks, and can choose the wrong order."], "caution": "Some of these results are doubtful; see the notes after them.", "structure": {"cell": {"a": 3.203, "c": 11.626}, "sites": [["Ti", "1a", 0, 0, 0], ["Ti", "1a", 0, 0, 0.3146], ["Ti", "1b", "1/3", "2/3", 0.5097], ["Cr", "1b", "1/3", "2/3", 0.8154], ["C", "1c", "2/3", "1/3", 0.4124], ["C", "1c", "2/3", "1/3", 0.9072], ["As", "1a", 0, 0, 0.6709], ["As", "1b", "1/3", "2/3", 0.1571]], "relaxed_in": "r²SCAN", "starting_structure": "a calculated one from the Open Quantum Materials Database", "slab": {"atoms": 64, "thickness_A": 11.6, "surface_cell": {"a": 5.55, "b": 12.8, "gamma": 90.0}}}, "values": {"mean_surface_energy_J_per_m2": 1.71, "work_function_eV": [5.36, 4.15], "mean_tensile_surface_stress_averaged_over_directions_N_per_m": 2.2, "outer_atoms_move_out_from_slab_middle_A": [{"As": {"least": 0.09, "greatest": 0.27}}, {"Cr": -0.09}], "moment_within_spheres_of_topmost_atoms_μB": [{"Cr": 2.53}, {"Cr": 2.53}], "their_moment_within_spheres_in_the_crystal_μB": [{"Cr": 1.98}, {"Cr": 1.98}]}, "ground_state": {"method": "r²SCAN", "program": "dft", "energy_above_hull_meV_per_atom": 66, "magnetic_order": "antiferromagnetic"}, "notes_on_the_results": {"notes": ["Relaxing forms new As–As bonds of 2.43 Å, and doubles the face's cell.", "It moves As atoms by up to 1.0 Å, so the values are of a face that has rearranged, and may no longer end as it was cut.", "Another cut of this face gives 1.71 J/m², as the mean of its two sides.", "The remaining notes are on the crystal's structure and ground state.", "In its magnetic order, a distortion shifts atoms by up to 0.06 Å, which is averaged out in the structure that is given."]}, "run_times": {"this_property": ["The learned potential PET-OMat, first guess at the structure, which DFT may not use (32 atoms): 12 s on 4 vCPUs (AMD EPYC).", "The learned potential PET-OMat, screening and relaxations of candidate slabs, 3 runs (at most 96 atoms): from 46 s (1 face) to 2.1 min (5 faces) on 16 vCPUs (AMD EPYC), summing to 4.0 min.", "r²SCAN relaxation in a fixed cell, 5 runs (spin-polarised, cell with vacuum): from 3.2 min (32 atoms, 42 k-points, 6 steps) to 27 min (96 atoms, 18 k-points, 8 steps) on 16 vCPUs, summing to 62 min.", "r²SCAN single point, 9 runs (spin-polarised): from 98 s (32 atoms, 540 k-points) to 52 min (96 atoms, 45 k-points, cell with vacuum) on 16 vCPUs, summing to 2.0 h.", "Together these used 49 vCPU-hours.", "These runs were for 5 cuts of its faces together."]}}